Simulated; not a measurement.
{"formula": "Ni2Pt2GeSi", "space_group": "P4mm", "property": "band gap", "method": {"name": "HSE06, without phonons or spin–orbit coupling, but for the values that name the coupling", "program": "dft", "known_error": "In our tests HSE06 closed several narrow gaps, of up to 0.3 eV, and an optical one of 0.75 eV. A zero can also be false where the real crystal has a lower symmetry."}, "values": {"band_gap_eV": 0.0, "band_gap_with_spin_orbit_eV": 0.0}, "structure": {"cell": {"a": 3.592, "c": 6.096}, "sites": [["Ni", "2c", 0.5, 0, 0], ["Pt", "1a", 0, 0, 0.3446], ["Pt", "1b", 0.5, 0.5, 0.6205], ["Ge", "1a", 0, 0, 0.7462], ["Si", "1b", 0.5, 0.5, 0.2356]], "relaxed_in": "r²SCAN", "starting_structure": "a calculated one from the Open Quantum Materials Database"}, "ground_state": {"method": "r²SCAN", "program": "dft", "energy_above_hull_meV_per_atom": 5, "band_gap_eV": 0.0, "band_gap_with_spin_orbit_eV": 0.0, "magnetic_order": "none"}, "notes_on_the_results": {"notes": ["When HSE06 is made self-consistent with spin–orbit coupling, there is still no gap."]}, "run_times": {"this_property": ["HSE06 single point with band energies (6 atoms, 216 k-points, bands at 5 k-points): 84 s on 16 vCPUs (AMD EPYC).", "r²SCAN+SOC single point with band energies (6 atoms, 384 k-points, with a search for the band edges over many further k-points): 16 s on 16 vCPUs (AMD EPYC).", "HSE06+SOC single point with band energies (6 atoms, 216 k-points, bands at 2 k-points): 3.4 min on 16 vCPUs (AMD EPYC).", "Together these used 81 vCPU-minutes."]}}